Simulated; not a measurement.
{"material": "amorphous Si₇₉B₂₁ oxynitride with 51% N", "family": "silicate glasses and oxynitrides", "design": {"base": "Si", "second": "B", "second_percent": 21, "third": null, "third_percent": 0, "fourth": null, "fourth_percent": 0, "nitrogen": 51}, "nominal_atomic_percent": {"B": 8.37, "N": 30.68, "O": 29.48, "Si": 31.47}, "method": "One cell of this glass, which learned potentials quenched from the melt and DFT then relaxed. One cell's values scatter about the glass's. Springs kept the hot anions from pairing. So fast a quench leaves more disorder than a real glass has, and the composition may really crystallise or unmix. VASP then calculated the cells in r²SCAN+rVV10 at one k-point, without spin. A cell counts as relaxed if no force is over 0.15 eV/Å. A learned potential proposes how the ions follow a strain or a field, and directions in which it slides are pinned. That can leave one cell's modulus a fifth too high. The moduli are Voigt's averages, an upper bound. Neighbours are counted within 1.32 times the cation's usual distance to its three nearest anions, and their means are over the cations. The mean bond length averages each kind of bond's median. The formation energy is from the elements' crystals and molecules, whose runs had their own cutoff and k-meshes, with no correction. The electrons' responses are plain r²SCAN's. The spectrum is of independent electrons on a finer mesh, with the empty bands raised by HSE06's shift. Tauc's line is fitted where α is 30,000 to 200,000 per cm, and no gap is given where it ends well below the cells' lowest transitions. The index is at 633 nm, from ε∞ in a finite field, with that spectrum's dispersion.", "check_against_measurements": {"summary": "Against measurements on dense films and bulk glasses of oxides and oxynitrides, this method's mean error, and its root-mean-square error in a change, were: density 1% low and 5% (45 cases); Young's modulus 18% low and 21% (29 cases); index 1% high and 3% (34 cases); dielectric constant κ 3% low and 37% (76 cases); Tauc gap 13% low and 23% (31 cases, and 1 with no value). Over amorphous materials of all sorts, they were 1% high and 2% for 50 bond lengths, and 1% high and 13% for 53 coordination numbers. No formation energy or thermal conductivity was compared.", "properties": {"density": {"bar": "met", "least_change_taken_as_resolved": "12%"}, "Young's modulus": {"bar": "missed, with an error in a change of 21% (23% among films), against a bar of 11% and 64% for predicting no change", "least_change_taken_as_resolved": "26%"}, "refractive index": {"bar": "missed, with an error in a change of 4.1% among films, against a bar of 3.5% and 19% for predicting no change", "least_change_taken_as_resolved": "7%"}, "dielectric constant κ": {"bar": "missed, with an error in a change of 37% (45% among films), against a bar of 15% and 90% for predicting no change", "least_change_taken_as_resolved": "57%"}, "Tauc gap": {"bar": "missed, with an error in a change of 23%, against a bar of 9% and 39% for predicting no change", "least_change_taken_as_resolved": "26%"}, "mean bond length": {"bar": "missed, with an error in a change of 2.7% among films, against a bar of 2% and 22% for predicting no change", "least_change_taken_as_resolved": "4%"}, "mean coordination number": {"bar": "missed, with an error in a change of 13% (15% among films), against a bar of 10% and 69% for predicting no change", "least_change_taken_as_resolved": "17%"}}}, "caution": "Some of these results are doubtful; see the notes after them.", "atoms_in_the_cell": {"B": 9, "N": 31, "O": 29, "Si": 31}, "density_g_per_cm3": 2.648, "youngs_modulus_gpa": 155.301, "mean_coordination": 3.725, "mean_bond_length_angstrom": 1.648, "formation_energy_ev_per_atom": -1.808, "static_dielectric_constant": 5.913, "refractive_index": 1.78, "tauc_gap_ev": 4.686, "bulk_modulus_gpa": 96.357, "shear_modulus_gpa": 63.06, "electronic_dielectric_constant": 3.094, "hse06_gap_between_levels_at_gamma_ev": 2.918, "failures": [], "structure_from_the_learned_potential": {"cubic_cell_side_angstrom": 10.541, "positions_angstrom": {"B": [[4.753, 3.007, 2.183], [7.839, 3.847, 3.877], [2.664, 3.904, 3.037], [1.897, 4.962, 5.462], [9.504, 2.606, 2.629], [6.633, 9.461, 3.568], [9.433, 7.997, 8.361], [2.565, 10.28, 2.047], [1.674, 2.149, 1.217]], "N": [[6.408, 8.08, 3.975], [0.92, 3.387, 8.308], [1.751, 8.448, 7.403], [4.081, 8.482, 5.668], [7.569, 10.375, 3.058], [9.539, 9.188, 7.582], [1.891, 5.578, 6.611], [4.114, 3.978, 3.116], [2.011, 9.045, 1.529], [10.448, 7.439, 0.848], [6.791, 5.033, 3.87], [10.36, 2.715, 5.74], [8.283, 0.529, 5.831], [0.835, 2.011, 0.009], [2.676, 2.842, 6.751], [0.821, 0.738, 7.728], [3.67, 2.222, 9.088], [0.596, 4.84, 10.502], [2.165, 3.469, 1.698], [0.535, 9.693, 5.217], [6.244, 3.121, 9.064], [3.332, 4.53, 9.678], [7.588, 2.539, 4.514], [6.872, 8.744, 6.656], [1.727, 4.248, 4.216], [10.436, 6.914, 8.627], [9.742, 9.56, 1.874], [9.201, 3.904, 3.334], [7.895, 2.786, 7.249], [7.208, 0.365, 8.342], [5.798, 10.373, 4.504]], "O": [[5.017, 3.72, 5.627], [10.446, 7.076, 5.991], [0.205, 2.213, 3.069], [0.154, 9.913, 10.004], [2.156, 1.013, 1.82], [6.052, 6.311, 9.792], [7.772, 5.297, 8.153], [9.951, 7.54, 3.654], [1.897, 7.4, 4.351], [8.645, 5.799, 10.469], [3.949, 7.62, 2.88], [4.206, 7.553, 8.231], [2.518, 0.005, 9.834], [2.441, 6.148, 1.362], [4.05, 7.782, 0.286], [3.653, 10.151, 2.884], [5.304, 1.609, 6.856], [3.667, 1.49, 4.799], [5.154, 1.778, 2.659], [5.051, 3.346, 0.922], [7.636, 10.522, 0.407], [8.012, 7.037, 2.173], [8.205, 7.818, 8.97], [9.023, 3.306, 9.619], [3.949, 10.134, 7.807], [5.154, 0.488, 10.113], [4.314, 6.052, 4.782], [6.087, 8.782, 9.717], [8.778, 1.81, 1.817]], "Si": [[6.574, 10.287, 9.779], [4.725, 3.339, 9.87], [5.049, 4.699, 4.366], [7.991, 9.881, 7.114], [10.219, 6.242, 10.211], [7.109, 6.664, 3.418], [3.062, 7.642, 1.526], [0.533, 9.705, 6.88], [1.053, 0.609, 9.475], [9.458, 7.865, 2.177], [2.643, 3.46, 8.425], [8.696, 2.198, 5.928], [5.743, 8.825, 5.54], [7.33, 0.832, 4.458], [6.56, 1.865, 7.851], [7.615, 6.372, 9.356], [8.537, 0.178, 1.705], [2.222, 4.789, 0.503], [0.953, 6.883, 7.23], [3.859, 0.543, 9.133], [5.048, 7.586, 9.601], [7.813, 3.759, 8.619], [4.141, 2.407, 6.051], [0.174, 3.415, 4.202], [1.006, 2.302, 6.984], [0.455, 9.061, 0.798], [3.491, 7.436, 4.434], [0.445, 8.094, 4.81], [0.088, 3.381, 9.776], [3.431, 8.656, 7.296], [4.494, 0.692, 3.691]]}}, "structure_relaxed_by_dft": {"cubic_cell_side_angstrom": 10.538, "positions_angstrom": {"B": [[4.756, 3.013, 2.177], [7.831, 3.851, 3.869], [2.676, 3.918, 3.034], [1.92, 4.953, 5.484], [9.518, 2.608, 2.621], [6.621, 9.467, 3.568], [9.434, 7.999, 8.363], [2.568, 10.27, 2.046], [1.662, 2.148, 1.234]], "N": [[6.404, 8.089, 3.989], [0.914, 3.375, 8.307], [1.75, 8.449, 7.4], [4.072, 8.473, 5.671], [7.55, 10.388, 3.056], [9.535, 9.182, 7.576], [1.903, 5.569, 6.638], [4.125, 3.981, 3.11], [2.014, 9.036, 1.524], [10.448, 7.43, 0.849], [6.792, 5.029, 3.867], [10.363, 2.707, 5.725], [8.265, 0.527, 5.833], [0.818, 2.007, 0.02], [2.675, 2.839, 6.752], [0.811, 0.736, 7.723], [3.685, 2.239, 9.068], [0.599, 4.83, 10.502], [2.182, 3.467, 1.693], [0.525, 9.682, 5.205], [6.24, 3.135, 9.039], [3.328, 4.532, 9.679], [7.584, 2.543, 4.503], [6.861, 8.731, 6.675], [1.739, 4.261, 4.223], [10.431, 6.908, 8.626], [9.738, 9.548, 1.877], [9.209, 3.899, 3.339], [7.905, 2.786, 7.246], [7.21, 0.362, 8.345], [5.785, 10.372, 4.512]], "O": [[5.009, 3.726, 5.633], [10.447, 7.075, 5.99], [0.245, 2.23, 3.041], [0.169, 9.893, 9.994], [2.171, 1.008, 1.82], [6.049, 6.309, 9.794], [7.772, 5.312, 8.146], [9.926, 7.513, 3.653], [1.892, 7.395, 4.333], [8.641, 5.798, 10.472], [3.96, 7.61, 2.878], [4.204, 7.542, 8.222], [2.525, 0.033, 9.834], [2.432, 6.141, 1.383], [4.036, 7.754, 0.281], [3.655, 10.136, 2.891], [5.31, 1.606, 6.845], [3.662, 1.485, 4.799], [5.149, 1.774, 2.655], [5.076, 3.35, 0.913], [7.64, 10.492, 0.414], [7.98, 7.082, 2.154], [8.206, 7.829, 8.986], [9.017, 3.314, 9.608], [3.949, 10.131, 7.81], [5.164, 0.512, 10.107], [4.301, 6.045, 4.787], [6.066, 8.785, 9.732], [8.789, 1.8, 1.821]], "Si": [[6.574, 10.287, 9.78], [4.729, 3.352, 9.865], [5.056, 4.701, 4.364], [7.984, 9.867, 7.112], [10.221, 6.231, 10.213], [7.1, 6.677, 3.421], [3.058, 7.634, 1.535], [0.528, 9.701, 6.867], [1.048, 0.613, 9.472], [9.451, 7.854, 2.172], [2.635, 3.469, 8.419], [8.698, 2.191, 5.923], [5.737, 8.821, 5.55], [7.315, 0.841, 4.46], [6.566, 1.862, 7.843], [7.613, 6.378, 9.361], [8.534, 0.172, 1.717], [2.225, 4.785, 0.512], [0.955, 6.878, 7.234], [3.865, 0.559, 9.127], [5.039, 7.58, 9.597], [7.808, 3.766, 8.605], [4.138, 2.405, 6.047], [0.191, 3.424, 4.194], [1.003, 2.3, 6.978], [0.452, 9.054, 0.801], [3.489, 7.433, 4.433], [0.434, 8.083, 4.792], [0.084, 3.373, 9.777], [3.428, 8.655, 7.292], [4.491, 0.692, 3.688]]}}, "notes_on_the_results": {"known_limit": "Over the 6 cells of amorphous Si₇₉B₂₁ oxynitride with 51% N, 7 of the 49 B atoms have only two neighbours. The learned potential's fast quench often leaves such atoms, so boron's coordination here, and the properties that depend on it, needn't be a real glass's. "}, "run_times": ["melt and quench on the learned potential PET-MAD-S 1.6 (with VASP's single points, to correct its pressure), 6 runs (98 to 100 atoms): 3,528 to 7,263 s each on 4 vCPUs (AMD EPYC, Intel Xeon).", "r²SCAN+rVV10 relaxation in VASP, 6 runs (98 to 100 atoms): 289 to 716 s each on 16 vCPUs (AMD EPYC, Intel Xeon).", "r²SCAN response to a field in VASP, 3 runs (98 to 100 atoms): 770 to 1,076 s each on 16 vCPUs (AMD EPYC, Intel Xeon).", "r²SCAN+rVV10 force constants in VASP, 3 runs (98 to 100 atoms): 527 to 1,113 s each on 16 vCPUs (AMD EPYC).", "r²SCAN+rVV10 elastic constants in VASP, 6 runs (98 to 100 atoms): 699 to 1,027 s each on 16 vCPUs (AMD EPYC, Intel Xeon).", "HSE06 levels in VASP, 4 runs (98 to 100 atoms): 89 to 622 s each on 16 vCPUs (AMD EPYC, Intel Xeon).", "r²SCAN optical spectrum in VASP, 4 runs (98 to 100 atoms): 286 to 1,243 s each on 16 vCPUs (AMD EPYC, Intel Xeon).", "r²SCAN response to a field in VASP, with no result: 61 s on 16 vCPUs (Intel Xeon)."]}